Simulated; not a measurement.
{"formula": "CuIn3Se5", "space_group": "P1", "property": "piezoelectric response", "method": {"name": "r²SCAN+rVV10, from the Berry phases and stresses of strained cells, the Born charges and the vibrations at Γ, at 0 K, with the response to a field in r²SCAN", "program": "dft", "known_error": "In our tests of r²SCAN on three crystals like wurtzite, d₃₃ was 2 to 20% from the measured one, and a soft crystal's coefficients, or those whose electrons' and atoms' parts largely cancel, can be much further off."}, "notes": ["The coefficients are the independent ones of one domain, in Voigt's notation, with x along a and y in the plane of a and b. e is for a held strain, and d for a free crystal. Both change sign in the inverted crystal.", "The remaining notes are on the crystal's structure and ground state.", "r²SCAN+rVV10 puts Cu's and Ag's filled d levels too high, so such a compound's gap is typically 0.6 to 1.1 eV too narrow, and can close."], "values": {"largest_longitudinal_e_C_per_m2": 0.34, "largest_longitudinal_d_pC_per_N": 6.1, "largest_shear_d_pC_per_N": 10.1, "size_of_hydrostatic_d_pC_per_N": 2.2, "largest_longitudinal_g_mV_m_per_N": 57.8, "largest_thickness_coupling_k2_percent": 1.5, "largest_shear_thickness_coupling_k2_percent": 2.2, "largest_clamped_film_e31f_C_per_m2": 0.28, "largest_harvesting_figure_GPa": 0.74, "e_C_per_m2": {"e11": -0.03, "e12": 0.12, "e13": -0.12, "e14": 0.11, "e15": 0.07, "e16": 0.04, "e21": 0.04, "e22": 0.04, "e23": 0.1, "e24": 0.0, "e25": 0.11, "e26": 0.16, "e31": 0.09, "e32": 0.07, "e33": -0.02, "e34": 0.06, "e35": -0.11, "e36": 0.19}, "d_pC_per_N": {"d11": -1.5, "d12": 2.5, "d13": -1.6, "d14": 5.2, "d15": 2.6, "d16": 1.6, "d21": -0.4, "d22": 0.2, "d23": 1.8, "d24": 1.1, "d25": 4.0, "d26": 5.9, "d31": 2.8, "d32": -0.3, "d33": -1.2, "d34": 3.6, "d35": -4.2, "d36": 7.1}}, "structure": {"cell": {"a": 5.736, "b": 7.06, "c": 7.08, "alpha": 80.2, "beta": 66.19, "gamma": 66.24}, "sites": [["Cu", "1a", 0, 0, 0], ["In", "1a", 0.4312, 0.3665, 0.8015], ["In", "1a", 0.6547, 0.5809, 0.1975], ["In", "1a", 0.8395, 0.8003, 0.5813], ["Se", "1a", 0.0921, 0.2536, 0.1195], ["Se", "1a", 0.2747, 0.4571, 0.484], ["Se", "1a", 0.4509, 0.7052, 0.9007], ["Se", "1a", 0.6509, 0.9188, 0.2889], ["Se", "1a", 0.9229, 0.0933, 0.683]], "relaxed_in": "r²SCAN+rVV10", "starting_structure": "a calculated one from the Materials Project"}, "ground_state": {"method": "r²SCAN+rVV10", "program": "dft", "energy_above_hull_meV_per_atom": 4, "magnetic_order": "none"}, "notes_on_the_results": {"notes": ["Elastic constants, with the atoms free and no field: C₁₁ = 50.3, C₁₂ = 32.7, C₁₃ = 29.5, C₂₂ = 64.8, C₂₃ = 20.6, C₃₃ = 62.0, C₄₄ = 16.2, C₅₅ = 27.4 and C₆₆ = 27.5 GPa, among others.", "The longitudinal e is largest in size along (x, y, z) = (0.57, 0.72, 0.40), at +0.34 C/m². Of that, −0.52 comes from the electrons with the atoms held, and +0.86 from the atoms' shifts.", "A plate's most nearly longitudinal thickness vibration has a coupling k² of up to 1.5%, with the plate's normal along (x, y, z) = (0.55, 0.71, 0.44). Along it, the static permittivity with the cell held is 11.7, and the stiffness against stretching is 72 GPa. A shear thickness vibration's k² is up to 2.2%, with the normal along (x, y, z) = (0.65, 0.18, 0.74). Its motion is along (x, y, z) = (0.18, 0.93, −0.33), with an e of 0.24 C/m² in size and a stiffness at zero field of 24.3 GPa. The static permittivity along that normal is 12.2.", "In a film that its substrate holds in the plane, the transverse coefficient e₃₁,f, which is the charge on its faces for a stretch in the plane, is up to 0.28 C/m² in size, with the film's normal along (x, y, z) = (−0.12, 0.30, 0.95). With that normal, e₃₁,f is +0.28 C/m² for a stretch along (x, y, z) = (0.75, 0.65, −0.11), against −0.21 for one across that. Of the +0.28, −0.49 comes from the electrons with the atoms held, and +0.77 from the atoms' shifts. The harvesting figure e₃₁,f²/ε is up to 0.74 GPa, with the normal along (x, y, z) = (−0.13, 0.32, 0.94), where the film's relative permittivity is 12.3.", "In size, the largest longitudinal d is 6.1 pC/N, along (x, y, z) = (0.56, 0.70, 0.45). The largest voltage coefficient g of a plate with electrodes on its faces, which is d over the free crystal's permittivity, both along its normal, is 57.8 mV m/N, along (x, y, z) = (0.56, 0.71, 0.43). The largest shear coefficient of any cut is 10.1 pC/N in size, with the field along (x, y, z) = (0.63, 0.16, 0.76), and the shear in a plane that contains the field. The hydrostatic coefficient, which is the polarisation that an equal pressure on all sides gives, is 2.2 pC/N in size."]}, "run_times": {"this_property": ["r²SCAN+rVV10 finite-difference Γ-point phonons with their ground state (9 atoms, 210 k-points): 21 s on one H100 GPU.", "r²SCAN DFPT permittivity and Born charges with their ground state (9 atoms, 210 k-points, further k-points of its own for the field's response): 11 s on one H100 GPU.", "r²SCAN+rVV10 single point with Berry-phase polarisation, 8 runs (9 atoms, 392 k-points): 16 to 17 s each on one H100 GPU, summing to 2.2 min.", "r²SCAN+rVV10 single point with Berry-phase polarisation, 4 runs (9 atoms, 392 k-points): 1.8 to 2.7 min each on 16 vCPUs (Intel Xeon), summing to 9.1 min.", "r²SCAN+rVV10 single point with Berry-phase polarisation (9 atoms, 392 k-points): 3.1 min on 4 vCPUs (AMD EPYC 9R45).", "Together these used 2.6 vCPU-hours and 2.7 min of an H100."]}}